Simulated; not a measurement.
{"property": "the formation energy and dipole of a step, from a vicinal face", "crystal": "bcc W", "terrace": "(211)", "step": "the step along [0-11] (that of faces tilted towards (100))", "vicinal_face": "(833)", "PBEsol_sizes_ang": {"terraces' width": 10.02, "step's period": 4.46, "step's height": 1.29}, "series": ["The step along [0-11] (that of faces tilted towards (100)) on W(211), by the terraces' width", "The step along [0-11] (that of faces tilted towards (100)) between (211) terraces, on the (833) faces of bcc crystals, by the crystal"], "method": "Plane-wave PAW DFT in VASP 6.6.1, in r²SCAN+rVV10, PBEsol, RPBE and LDA, with the dataset W_sv (made for PBE), a cutoff of 400 eV and 0.3 eV of first-order Methfessel–Paxton smearing, from which the energies are extrapolated to none. In rVV10, b is 11.95. PBEsol relaxed the atoms, keeping their symmetry, until no force passed 0.006 eV/Å, with rough real-space projectors and 21 k-points in the whole zone. Each method's energy is a single point on that structure, stretched to the method's own bulk lattice, on 96 k-points in PBEsol and as dense a mesh in the others. Each slab's energy includes a small correction for the truncation of its Ewald sum. The runs have no spin. There is no spin–orbit, zero-point or thermal term. No reconstruction was tried, though some real faces and edges have one.", "definitions": "A vicinal face is a regular staircase of terraces and steps, each one layer high. The step's energy is the face's energy less that of its terraces, for each period or length of step, so it includes the steps' interaction at this spacing. The terraces' part is read from a straight line through the energies of relaxed flat slabs of 6 to 20 layers, whose single points have 910 k-points, at as many W atoms for the area projected on the terrace. That fit, and the mean that gives the terrace's work function, weight the thicker slabs more. No rotation maps this terrace onto itself, so of two steps that descend opposite ways along its mirror line, only the sum of the energies is free of convention. Each one's own depends on our counting the terraces' area by perpendicular projection. The dipole is the fall in the work function from the flat terrace's, times the face's area for each period of step and the vacuum's permittivity, and is positive with its positive end outward. Each slab was cut from the bulk crystal with a centre of inversion, so that its two faces are alike, and no atom is held. Lengths are in Å, and atoms are listed from the outermost in. Neighbours are those within 3.28 Å as cut. An atom's move and the mean change in its distances to them are from the slab as cut. Its d centre is the mean energy of its filled d states, relative to the Fermi level.", "known_errors": "This method missed our check against 13 measured step energies, some of which are free energies at high temperature. r²SCAN+rVV10's median error was 17% (PBEsol 11%, LDA 14%, RPBE 41%), within our mark of 20%, but only 61% of clearly different pairs came in the right order, where we asked for 80%. Its eight values on Cu, Ag, Pt and Pb were all within 20%, and two on TiN(100) within 31%. On Nb(110) it was five times the measured value, whose surface probably held oxygen. Its dipoles were 28% under the measured one on Cu(111), and 76% under on Pt(111). In PBEsol tests, steps' energies on Cu(111), Cu(100), Ru(0001), Mo(110) and Ir(111) stayed within ±1.5% in slabs 16 to 24 Å thick. Al's were up to 17% higher at 18 Å than at 24 Å with a denser k-mesh and wider smearing, and their dipoles were up to 3.5 times as large, or of the other sign. From 24 to 36 Å, four of Al's then stayed within ±3%, though their dipoles still moved by 10 to 28%. One on Ir(110) varied by ±9% from 18 to 30 Å, one on Pb(100) by ±10% from 18 to 24 Å, and one on Pb(111) by ±13% from 18 to 36 Å. On wide terraces of Cu and Ag, a k-mesh 1.7 times as dense each way moved them by 1 to 3%. Relaxing in each method moved those on Cu, Ru, Mo and TiN(100) by at most 0.5%. None of 13 steps found a lower structure when shaken in a cell twice as long.", "step_energy_meV_per_period": {"r²SCAN+rVV10": 717, "PBEsol": 658, "RPBE": 612, "LDA": 659}, "step_energy_meV_per_ang": {"r²SCAN+rVV10": 160.0, "PBEsol": 147.4, "RPBE": 135.3, "LDA": 148.4}, "agreement": "The methods agree on its sign, and their range is 16% of their mean.", "changes_in_PBEsol's_energy_per_period_in_numerical_checks": {"a slab about 13 Å thick in place of 18": "+12 meV (2%)", "a k-mesh about 1.25 times as coarse each way": "+3 meV (0%)", "the two flat slabs of the nearest thicknesses in place of the line through all": "-4 meV (1%)"}, "trial_with_spin": "In r²SCAN+rVV10, on the relaxation's k-mesh and begun with 1 μB on each transition-metal atom, the thinner slab kept no moment over 0.05 μB.", "vicinal_face's_surface_energy_J_per_m2": {"r²SCAN+rVV10": 4.313, "PBEsol": 4.012, "RPBE": 3.475, "LDA": 4.069}, "vicinal_face's_work_function_eV": {"r²SCAN+rVV10": 4.26, "PBEsol": 4.25, "RPBE": 4.01, "LDA": 4.45}, "step_dipole_debye_per_period": {"r²SCAN+rVV10": 0.225, "PBEsol": 0.197, "RPBE": 0.213, "LDA": 0.18}, "change_in_PBEsol's_dipole_on_the_thinner_slab": "+0.000 debye (0%)", "in_PBEsol": {"missing_neighbours_per_period_beyond_the_terraces'": 0.67, "estimate_from_the_terrace's_energy_and_square_roots_of_neighbour_counts_meV_per_period": 254, "fall_in_the_step's_energy_by_relaxation_meV_per_period": 58, "slab": {"face": "(833)", "atoms": {"W": 51}, "thickness_in_the_terrace's_layers": 13.9, "cell_ang": [[4.464, 0.0, 0.0], [2.232, 10.106, 0.0], [0.0, 0.0, 29.4]], "upper_face's_atoms_that_lack_neighbours": ["W at 4.46 7.15 23.20; 7 neighbours; moved by +0.00 +0.00 -0.21; bonds -3.5%; d centre -2.15 eV", "W at 4.46 4.54 22.90; 8 neighbours; moved by +0.00 +0.10 -0.16; bonds -3.0%; d centre -2.30 eV", "W at 4.46 1.79 22.56; 8 neighbours; moved by +0.00 +0.06 -0.16; bonds -2.4%; d centre -2.21 eV", "W at 2.23 9.18 22.28; 10 neighbours; moved by +0.00 +0.07 -0.09; bonds -1.3%; d centre -2.28 eV", "W at 2.23 6.43 22.02; 12 neighbours; moved by +0.00 +0.02 +0.00; bonds -1.0%; d centre -2.78 eV", "W at 2.23 3.71 21.71; 12 neighbours; moved by +0.00 +0.02 +0.04; bonds -0.5%; d centre -2.67 eV", "W at 2.23 0.98 21.36; 12 neighbours; moved by +0.00 -0.01 +0.03; bonds -0.6%; d centre -2.67 eV", "W at 4.46 8.38 21.00; 13 neighbours; moved by +0.00 +0.00 +0.03; bonds -0.6%; d centre -3.05 eV"]}}, "terrace's_surface_energy_J_per_m2": {"r²SCAN+rVV10": 4.093, "PBEsol": 3.81, "RPBE": 3.29, "LDA": 3.864}, "terrace's_work_function_eV": {"r²SCAN+rVV10": 4.45, "PBEsol": 4.42, "RPBE": 4.19, "LDA": 4.61}, "bulk_lattices_ang": {"r²SCAN+rVV10": {"a": 3.168}, "PBEsol": {"a": 3.156}, "RPBE": {"a": 3.198}, "LDA": {"a": 3.142}}, "run_times": ["r²SCAN+rVV10 fit of a bulk lattice, in VASP (1 atoms): 93 s on 16 vCPUs (AMD EPYC).", "PBEsol fit of a bulk lattice, in VASP (1 atoms): 35 s on 16 vCPUs (AMD EPYC).", "RPBE fit of a bulk lattice, in VASP (1 atoms): 32 s on 16 vCPUs (AMD EPYC).", "LDA fit of a bulk lattice, in VASP (1 atoms): 31 s on 16 vCPUs (AMD EPYC).", "PBEsol relaxation of a slab, in VASP, 2 runs (37 to 51 atoms): 1,469 to 3,283 s each on 32 vCPUs (AMD EPYC).", "r²SCAN+rVV10 single point of a slab, in VASP, 2 runs (37 to 51 atoms): 772 to 3,236 s each on 32 vCPUs (AMD EPYC, Intel Xeon).", "PBEsol relaxation of a slab, in VASP, 15 runs (6 to 20 atoms): 244 to 3,998 s each on 16 vCPUs (AMD EPYC, Intel Xeon).", "r²SCAN+rVV10 single point of a slab, in VASP, 15 runs (6 to 20 atoms): 599 to 5,582 s each on 16 vCPUs (AMD EPYC).", "PBEsol single point of a slab, in VASP, 3 runs (37 to 51 atoms): 1,024 to 2,380 s each on 32 vCPUs (AMD EPYC, Intel Xeon).", "PBEsol single point of a slab, in VASP, 15 runs (6 to 20 atoms): 238 to 2,689 s each on 16 vCPUs (AMD EPYC).", "RPBE single point of a slab, in VASP (51 atoms): 2,403 s on 32 vCPUs (AMD EPYC).", "RPBE single point of a slab, in VASP, 15 runs (6 to 20 atoms): 147 to 3,346 s each on 16 vCPUs (AMD EPYC, Intel Xeon).", "LDA single point of a slab, in VASP (51 atoms): 1,763 s on 32 vCPUs (Intel Xeon).", "LDA single point of a slab, in VASP, 19 runs (6 to 20 atoms): 195 to 3,162 s each on 16 vCPUs (AMD EPYC, Intel Xeon)."]}